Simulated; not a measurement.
{"formula": "Sr2Zr7O16", "space_group": "R-3", "property": "point defect", "of": {"defect": "F on O's site", "site": ["O", "18f", 0.0057, 0.2802, 0.9577]}, "method": {"name": "HSE06 supercell at one k-point, with the atoms held where r²SCAN left them after a search in PBEsol, and corrected for its size", "program": "VASP 6.6.1, with our DFT code for the band gap and the permittivities, and pydefect 0.10.1 for the correction"}, "notes": ["Only the nearest neighbours are listed, so longer bonds may be left out.", "The remaining notes are on the crystal's structure and ground state.", "The gap in r²SCAN is typically 20 to 30% too narrow, by our tests."], "caution": "Some of these results are doubtful; see the notes after them.", "structure": {"cell": {"a": 6.417, "c": 26.833}, "sites": [["Sr", "6c", 0, 0, 0.3335], ["Zr", "3a", 0, 0, 0], ["Zr", "18f", 0.0015, 0.3715, 0.885], ["O", "6c", 0, 0, 0.2367], ["O", "6c", 0, 0, 0.4283], ["O", "18f", 0.0057, 0.2802, 0.9577], ["O", "18f", 0.0135, 0.2898, 0.1367]], "relaxed_in": "r²SCAN", "starting_structure": "a calculated one from the Materials Project"}, "values": {"host_band_gap_eV": 5.67, "stable_charges": null, "transition_levels": [{"charges": "+1/-1", "above_valence_band_eV": null, "below_conduction_band_eV": null}]}, "ground_state": {"method": "r²SCAN", "program": "our DFT code", "energy_above_hull_meV_per_atom": 0, "magnetic_order": "none"}, "notes_on_the_results": {"notes": ["Charges from +1 to −1 were calculated, in a supercell of 75 atoms whose images lie 9.7 Å apart. There, at one mean-value k-point, away from Γ, VASP relaxed 13 defect structures with PBEsol, and then, with r²SCAN, the best at each charge that the defect held. A relaxation stops, often at its first step in the second functional, once it is predicted to gain under 4 meV more in the first or 8 meV in the second, and that gain is counted. One that runs out of steps may have up to 50 meV left. The size correction (after Kumagai and Oba) uses a static permittivity of 20 to 22 by axis. Of three sites it is on the one that is lowest at a charge of +1, by 0.40 and 0.65 eV in PBEsol. Its other charges were started only there, and on another site its levels may differ. Of the four sites that O has, only three were calculated.", "VASP then ran HSE06 on four of the defect's structures and on the perfect cell, with the atoms held. Those are the states that were stable in r²SCAN or might become so, and the hybrid hasn't tested any other charge. The valence-band top is the perfect cell's highest level, moved by r²SCAN's step from its k-point to the true top, and the gap of 5.7 eV is HSE06's by our DFT code.", "The study in r²SCAN has these doubts. At a charge of −1, but for the move of the conduction-band bottom to HSE06's, electrons are bound hardly more deeply than in the perfect crystal, if at all, and may lie on the host. So that charge isn't counted. Whether a charge more negative than +1 is stable isn't known, since that turns on an energy that this method can't give. The hybrid ran only on its structures, so a level beside a charge of −1 isn't settled here either.", "As the Fermi level rises through the gap, the defect's charge seems to go from +1 to −1. (+1/−1) isn't settled, and came out 4.62 eV above the valence-band top and 1.05 eV below the conduction-band bottom. It takes more than one electron at once (negative U), and there the charge 0 lies 0.17 eV higher.", "Counting from the valence-band top, the study from r²SCAN's energies, in the same gap, has (+1/−1) at 4.54 eV. Not all of that study's levels are settled.", "At a charge of +1, it has 2 Zr at 2.22 to 2.27 Å, 2 Sr at 2.63 to 2.68 Å and 2 O at 2.69 Å, where O had 2 Zr at 2.04 to 2.11 Å, 2 Sr at 2.58 to 2.62 Å and 2 O at 2.75 Å. At a charge of −1, it has 2 Zr at 2.25 to 2.28 Å, 2 Sr at 2.58 to 2.77 Å and 2 O at 2.60 to 2.69 Å, where O had 2 Zr at 2.04 to 2.11 Å, 2 Sr at 2.58 to 2.62 Å and 2 O at 2.75 Å.", "HSE06 often makes so wide a gap too narrow, by a few tenths of an eV or, in the widest, by over 2 eV, so levels may lie further from one edge or both than is given, and one just inside the true gap may be missed."], "on_the_method": {"known_error": "Twenty donors' levels were 0.13 eV from measured ones on average, but the eight deeper than 0.1 eV were 0.3 off and the worst 1.2."}}, "run_times": {"this_property": ["Our DFT code, r²SCAN single point (25 atoms, 32 k-points): 5 s on 4 vCPUs (AMD EPYC 9R45).", "Our DFT code, HSE06 single point with band energies (25 atoms, 25 k-points, bands at 3 k-points): 96 s on 16 vCPUs (AMD EPYC).", "Our DFT code, r²SCAN single point with band energies (25 atoms, 81 k-points, bands at 4 k-points): 15 s on 4 vCPUs (Intel Xeon 6975P-C).", "Our DFT code, r²SCAN DFPT Γ-point phonons, permittivity and Born charges with their ground state (25 atoms, 32 k-points, further k-points of its own for the field's response): 51 s on 16 vCPUs (AMD EPYC).", "pydefect, finite-size charge corrections, 18 runs: 2 to 5 s each on 4 vCPUs, summing to 50 s.", "Its runs, timed or not, include those on the perfect crystal, and the semilocal search for the defect's structures."]}}